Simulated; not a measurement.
{"material": "amorphous Ga₀.₇Ti₀.₃O₁.₆₅ on InGaAs₂", "family": "amorphous insulators on silicon, germanium and other cubic channels", "design": {"channel": "InGaAs2", "host": "Ga", "guest": "Ti", "share": 0.3, "nitrogen": 0}, "what": "one cell of amorphous Ga₀.₇Ti₀.₃O₁.₆₅", "formula": "Ga30Ti13O71", "method": "Quenched from the melt with the learned potential PET-MAD, which also gave the vibrations, and relaxed with its cell in r²SCAN (our DFT code). The gap with vibrations is from one snapshot, so its difference from the gap at rest is noisy. A gap is at Γ. It passes over one filled level for every 20 anions, and up to as many empty ones that are spread over fewer than ten atoms. The optical permittivity is from r²SCAN in VASP.", "check_against_measurements": {"summary": "This method failed its check, against internal photoemission from one group on 12 channels and photoemission from seven groups on silicon. Between channels, a change in the insulator's conduction edge over the channel's valence edge was 0.68 eV off (root mean square), where 0.5 was allowed and predicting no change gives 0.70. A change of insulator was 0.69 eV off for electrons, against 0.64, and 0.87 for holes, against 0.92. Without silica, both were about twice as far off as predicting no change. Against internal photoemission, the conduction edges of insulators other than silica lay 0.5 eV too low on silicon, on average, and 0.5 eV too high on germanium. Barriers for holes were 0.7 eV too high on average, and Al₂O₃'s and HfO₂'s on silicon 0.9 to 2.3 eV too high. Nine of the alloy channels weren't compared, SiGe among them. The channel's gap, which the barrier for electrons subtracts, is unchecked, as are the density, the permittivity and the bonds.", "properties": {}}, "caveats": ["By our own rule, a cell is partly crystallised if its cations' strongest Bragg peak is over half a perfect crystal's. Glassy ones have 0.15 to 0.4 of it, and some lie between.", "The hybrid's gaps of these glasses can miss those of real films by about 2 eV either way. Silica's is 9.9 eV against a measured 8.9 (Afanas'ev and Stesmans, 2000)."], "quench_ps": 15.0, "partly_crystallised": false, "density_g_cm3": 4.335, "optical_permittivity_zz": 3.624, "gap_ev": {"r2scan": 3.299, "hse06": 4.49, "dielectric_dependent_pbe0": 5.5, "dielectric_dependent_pbe0_with_vibrations": 5.212}, "cations": {"Ga": {"anions_around": 4.533, "median_bond_angstrom": 1.887}, "Ti": {"anions_around": 5.154, "median_bond_angstrom": 1.918}}, "largest_force_left_ev_angstrom": 0.049, "structure_from_learned_potential": {"lattice_angstrom": [[11.388, 0.0, 0.0], [0.0, 11.388, 0.0], [0.0, 0.0, 11.388]], "sites_fractional": [["O", 0.126, 0.5069, 0.2633], ["O", 0.4447, 0.7764, 0.7646], ["O", 0.4221, 0.1385, 0.7181], ["Ga", 0.1707, 0.3339, 0.8644], ["O", 0.6833, 0.7039, 0.1955], ["Ti", 0.4448, 0.9611, 0.7169], ["Ga", 0.7296, 0.0919, 0.1265], ["O", 0.8016, 0.9467, 0.0985], ["Ti", 0.8993, 0.8427, 0.6175], ["Ti", 0.471, 0.2905, 0.7001], ["O", 0.7316, 0.3312, 0.4328], ["O", 0.6566, 0.0926, 0.4546], ["O", 0.5805, 0.9704, 0.622], ["O", 0.8248, 0.9799, 0.6229], ["O", 0.6347, 0.637, 0.865], ["Ti", 0.0362, 0.663, 0.1832], ["Ga", 0.0934, 0.3552, 0.314], ["Ti", 0.1328, 0.8793, 0.7148], ["O", 0.4784, 0.9462, 0.3529], ["Ga", 0.971, 0.1124, 0.6263], ["O", 0.7731, 0.4297, 0.9543], ["Ga", 0.2539, 0.1459, 0.7159], ["Ga", 0.7889, 0.6905, 0.8284], ["Ga", 0.0876, 0.0456, 0.8976], ["O", 0.3712, 0.6948, 0.3335], ["O", 0.4776, 0.2164, 0.3243], ["O", 0.4175, 0.5829, 0.9554], ["O", 0.9909, 0.786, 0.7474], ["Ga", 0.2721, 0.5524, 0.8694], ["O", 0.4806, 0.9791, 0.8635], ["O", 0.3666, 0.0409, 0.1221], ["O", 0.0555, 0.8054, 0.0896], ["Ga", 0.6991, 0.0902, 0.6142], ["O", 0.3658, 0.4861, 0.1952], ["O", 0.3403, 0.5572, 0.7234], ["O", 0.5293, 0.3797, 0.8199], ["Ti", 0.3643, 0.7069, 0.6413], ["O", 0.6284, 0.7617, 0.4453], ["Ga", 0.404, 0.4286, 0.0512], ["O", 0.4192, 0.2701, 0.0588], ["O", 0.0102, 0.2409, 0.2245], ["Ga", 0.4583, 0.9511, 0.0239], ["O", 0.0544, 0.9032, 0.5661], ["O", 0.7884, 0.1372, 0.2726], ["O", 0.9158, 0.5751, 0.8267], ["Ti", 0.5063, 0.6553, 0.4093], ["Ga", 0.3682, 0.252, 0.4336], ["Ga", 0.6517, 0.2152, 0.3461], ["Ga", 0.6224, 0.4818, 0.8946], ["O", 0.2896, 0.316, 0.7375], ["O", 0.7266, 0.9066, 0.3249], ["O", 0.5817, 0.4614, 0.0621], ["Ga", 0.0559, 0.8615, 0.3996], ["O", 0.8118, 0.2135, 0.0445], ["Ga", 0.07, 0.5665, 0.4548], ["Ga", 0.6368, 0.5505, 0.1925], ["O", 0.4064, 0.3504, 0.5558], ["O", 0.9957, 0.1232, 0.4587], ["O", 0.2092, 0.4987, 0.4943], ["O", 0.2096, 0.6731, 0.1319], ["O", 0.1832, 0.1709, 0.8675], ["O", 0.1304, 0.4694, 0.7621], ["O", 0.1296, 0.1755, 0.6151], ["O", 0.2683, 0.9778, 0.7038], ["Ga", 0.719, 0.3438, 0.0916], ["Ga", 0.2608, 0.4421, 0.6334], ["O", 0.4561, 0.6125, 0.5495], ["O", 0.9018, 0.727, 0.2352], ["O", 0.784, 0.7253, 0.6687], ["O", 0.571, 0.8196, 0.0169], ["O", 0.9888, 0.9622, 0.2764], ["Ti", 0.4648, 0.1622, 0.1575], ["O", 0.0144, 0.0665, 0.0388], ["Ga", 0.96, 0.9282, 0.1201], ["O", 0.7721, 0.4513, 0.206], ["Ti", 0.2732, 0.5938, 0.2521], ["O", 0.894, 0.8042, 0.4566], ["O", 0.2597, 0.4234, 0.9655], ["Ti", 0.6073, 0.9319, 0.4351], ["O", 0.7952, 0.5923, 0.425], ["O", 0.7577, 0.4689, 0.6614], ["O", 0.1542, 0.9009, 0.8881], ["Ti", 0.479, 0.7263, 0.9184], ["O", 0.616, 0.2369, 0.6431], ["Ga", 0.8205, 0.4466, 0.36], ["O", 0.9897, 0.6044, 0.5918], ["O", 0.5799, 0.0541, 0.0878], ["Ga", 0.9359, 0.1109, 0.315], ["O", 0.1555, 0.6591, 0.8918], ["Ga", 0.3428, 0.9497, 0.4393], ["O", 0.3872, 0.8479, 0.5573], ["O", 0.2096, 0.2589, 0.3745], ["O", 0.019, 0.3338, 0.9552], ["O", 0.9754, 0.4265, 0.4076], ["O", 0.565, 0.5323, 0.3321], ["Ga", 0.9722, 0.222, 0.0665], ["Ga", 0.8251, 0.5894, 0.5852], ["Ga", 0.1929, 0.7813, 0.9948], ["Ga", 0.7458, 0.3279, 0.5984], ["O", 0.1997, 0.7346, 0.6692], ["Ga", 0.0615, 0.6293, 0.7467], ["O", 0.8341, 0.1993, 0.6429], ["O", 0.3286, 0.1054, 0.4971], ["Ti", 0.7775, 0.7584, 0.3445], ["O", 0.9727, 0.5537, 0.0779], ["O", 0.0967, 0.7039, 0.3571], ["O", 0.1901, 0.9631, 0.391], ["Ti", 0.9292, 0.4775, 0.9503], ["Ga", 0.7228, 0.8038, 0.0696], ["O", 0.3561, 0.811, 0.9909], ["O", 0.6276, 0.246, 0.1813], ["Ga", 0.1632, 0.1191, 0.4614], ["O", 0.0164, 0.0225, 0.755], ["O", 0.8263, 0.766, 0.9582]]}, "structure_after_r2scan": {"lattice_angstrom": [[11.411, 0.033, -0.112], [0.033, 11.356, -0.015], [-0.112, -0.015, 11.382]], "sites_fractional": [["O", 0.1296, 0.5063, 0.2606], ["O", 0.4424, 0.7767, 0.7645], ["O", 0.4243, 0.1376, 0.719], ["Ga", 0.1695, 0.3345, 0.865], ["O", 0.6831, 0.7021, 0.1954], ["Ti", 0.4465, 0.9594, 0.7172], ["Ga", 0.7288, 0.0902, 0.1261], ["O", 0.8011, 0.9455, 0.0964], ["Ti", 0.9004, 0.8436, 0.6173], ["Ti", 0.4724, 0.2892, 0.7002], ["O", 0.7334, 0.3311, 0.4322], ["O", 0.6542, 0.0929, 0.4543], ["O", 0.5805, 0.9708, 0.623], ["O", 0.822, 0.9781, 0.6221], ["O", 0.6329, 0.6369, 0.8622], ["Ti", 0.0364, 0.665, 0.1843], ["Ga", 0.0931, 0.3569, 0.3133], ["Ti", 0.1356, 0.8785, 0.7162], ["O", 0.4757, 0.9441, 0.3521], ["Ga", 0.9739, 0.1153, 0.6258], ["O", 0.7734, 0.4294, 0.9541], ["Ga", 0.2565, 0.1464, 0.7204], ["Ga", 0.7861, 0.6896, 0.8269], ["Ga", 0.0879, 0.046, 0.8982], ["O", 0.3706, 0.6919, 0.3377], ["O", 0.4763, 0.2175, 0.3231], ["O", 0.4184, 0.582, 0.9535], ["O", 0.9931, 0.7875, 0.7482], ["Ga", 0.2714, 0.5527, 0.8681], ["O", 0.4841, 0.9762, 0.8645], ["O", 0.3661, 0.0431, 0.1186], ["O", 0.0562, 0.8062, 0.0895], ["Ga", 0.6985, 0.0897, 0.6148], ["O", 0.371, 0.4872, 0.1929], ["O", 0.3402, 0.5565, 0.7235], ["O", 0.5302, 0.3777, 0.8216], ["Ti", 0.3644, 0.7045, 0.6402], ["O", 0.6296, 0.7616, 0.4453], ["Ga", 0.4054, 0.4295, 0.048], ["O", 0.4203, 0.2705, 0.0533], ["O", 0.0074, 0.2431, 0.2237], ["Ga", 0.4585, 0.9499, 0.0247], ["O", 0.0541, 0.9038, 0.5671], ["O", 0.7871, 0.135, 0.2737], ["O", 0.9152, 0.5756, 0.8264], ["Ti", 0.5079, 0.6537, 0.4132], ["Ga", 0.3682, 0.2501, 0.4328], ["Ga", 0.6521, 0.215, 0.3448], ["Ga", 0.6225, 0.4821, 0.8948], ["O", 0.29, 0.3157, 0.7405], ["O", 0.7219, 0.9067, 0.3229], ["O", 0.5825, 0.4616, 0.0612], ["Ga", 0.0534, 0.863, 0.4006], ["O", 0.8095, 0.2123, 0.0452], ["Ga", 0.0694, 0.5695, 0.457], ["Ga", 0.635, 0.5492, 0.1945], ["O", 0.4038, 0.349, 0.5569], ["O", 0.996, 0.1256, 0.4587], ["O", 0.2083, 0.5006, 0.4962], ["O", 0.2101, 0.6746, 0.1339], ["O", 0.1838, 0.1709, 0.8695], ["O", 0.13, 0.4696, 0.7613], ["O", 0.1323, 0.1752, 0.6164], ["O", 0.2701, 0.9781, 0.7059], ["Ga", 0.7179, 0.3436, 0.0917], ["Ga", 0.2608, 0.44, 0.6339], ["O", 0.4612, 0.6101, 0.5537], ["O", 0.9008, 0.7317, 0.2314], ["O", 0.7845, 0.7262, 0.6679], ["O", 0.5721, 0.8178, 0.0171], ["O", 0.9872, 0.9634, 0.2759], ["Ti", 0.4637, 0.1643, 0.1562], ["O", 0.0131, 0.0665, 0.0377], ["Ga", 0.9596, 0.9282, 0.119], ["O", 0.7718, 0.4512, 0.2061], ["Ti", 0.2754, 0.5908, 0.2517], ["O", 0.8937, 0.8063, 0.4552], ["O", 0.2579, 0.4254, 0.9667], ["Ti", 0.6064, 0.9316, 0.4337], ["O", 0.7963, 0.5943, 0.423], ["O", 0.7572, 0.4701, 0.6588], ["O", 0.1558, 0.9017, 0.8897], ["Ti", 0.4793, 0.726, 0.9181], ["O", 0.6168, 0.2374, 0.6424], ["Ga", 0.8206, 0.4467, 0.3604], ["O", 0.9884, 0.6064, 0.5924], ["O", 0.5783, 0.0527, 0.0907], ["Ga", 0.9367, 0.1134, 0.3135], ["O", 0.1557, 0.6602, 0.8915], ["Ga", 0.342, 0.9482, 0.4391], ["O", 0.3873, 0.8462, 0.5571], ["O", 0.2083, 0.2589, 0.3752], ["O", 0.018, 0.334, 0.9552], ["O", 0.9774, 0.4306, 0.405], ["O", 0.5673, 0.5312, 0.3347], ["Ga", 0.9702, 0.2222, 0.0645], ["Ga", 0.8242, 0.5904, 0.5842], ["Ga", 0.1937, 0.7814, 0.997], ["Ga", 0.7457, 0.3275, 0.598], ["O", 0.2002, 0.7355, 0.6678], ["Ga", 0.0589, 0.629, 0.7487], ["O", 0.8355, 0.199, 0.6423], ["O", 0.3298, 0.1044, 0.4961], ["Ti", 0.7775, 0.7585, 0.3422], ["O", 0.9728, 0.5538, 0.0793], ["O", 0.0934, 0.7044, 0.3579], ["O", 0.188, 0.9625, 0.3929], ["Ti", 0.928, 0.4779, 0.9509], ["Ga", 0.7245, 0.8009, 0.0702], ["O", 0.357, 0.8104, 0.9919], ["O", 0.626, 0.2475, 0.1809], ["Ga", 0.1636, 0.1196, 0.4628], ["O", 0.0169, 0.0231, 0.7542], ["O", 0.8259, 0.7605, 0.9595]]}, "run_times": ["r²SCAN and HSE06 on the channel's crystal in our DFT code (8 atoms): 279 s on 16 vCPUs (AMD EPYC).", "melt, quench and vibrations of the glass with PET-MAD, 6 runs (114 atoms): 1,312 to 3,942 s each on 4 vCPUs (AMD EPYC, Intel Xeon).", "r²SCAN relaxation of the glass in our DFT code, 6 runs (114 atoms): 257 to 960 s each on 16 vCPUs (AMD EPYC, Intel Xeon).", "levels of the glass in our DFT code, once with HSE06 and twice with dielectric-dependent PBE0, 6 runs (114 atoms): 387 to 901 s each on 16 vCPUs (AMD EPYC, Intel Xeon).", "melt and quench of the insulator on the channel with PET-MAD, 10 runs (259 atoms): 632 to 3,123 s each on 16 vCPUs (AMD EPYC, Intel Xeon).", "r²SCAN relaxation of the stack in our DFT code, 10 runs (259 atoms): 286 to 473 s each on 16 vCPUs (AMD EPYC, Intel Xeon)."]}